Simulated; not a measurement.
{"formula": "Ba2Pt3RhO12", "space_group": "R-3m", "property": "orbital make-up of the electronic states", "method": {"name": "r²SCAN, with Löwdin's projections of the states", "program": "our DFT code", "known_error": "In our tests on 61 crystals, our DFT code and VASP agreed within 0.05 eV on a centre and 1 point on a share nine times in ten, but another choice of orbitals often changes a share by 10 to 60% of itself, and typically moves a centre by 0.1 eV, or by 0.3 for an early metal's d and 0.7 for a metal's p."}, "notes": ["Our DFT code projects the states on free atoms' orbitals, made orthogonal by Löwdin's method, and our own script averages over energy, so counts and shares are approximate.", "A shell's centre is the mean energy of the middle 80% of its filled states, over all its element's atoms, and its marks are the means around their 10% and 90% points. Its count includes its share of the bonds, so a formally empty shell has one too.", "What a shell has below the lowest energy that is counted, as in the 2s bands of N, O and F, is left out, so its count can be short.", "Energies are from the Fermi level, and states are counted down to −12 eV, or −17 for Ba 5p. A shell may have gaps between its marks, so its centre is a mean and needn't be a level. Weight in a distant band can pull a mark far out, and the centre too.", "Densities of states are of both spins, and are converged to about 5%, except beside narrow peaks and in dips. Those at the Fermi level are averaged over about 0.1 eV, so beside a steep edge they take in its tail.", "The rest of the states lies in shells that aren't named, such as most elements' outer s, or in no orbital, as between the atoms. Most metals' empty p shells aren't projected on, so their neighbours' counts and shares take in part of that weight.", "The empty d shell of Ba is projected on for the shares, and not for the counts.", "The d shell of Ba is wide enough to take in part of the neighbours' states, so its weight at the Fermi level can be too high.", "These states are calculated without spin–orbit coupling, which would split Ba 5p and Pt 5d.", "The remaining notes are on the crystal's structure and ground state.", "Without a U, r²SCAN can turn an insulating oxide or halide with moments into a metal.", "The magnetic orders were compared without spin–orbit coupling, which is strong on Pt and Rh, and can change which is lowest.", "r²SCAN can give a metal moments that are too large, or that the real one lacks, and can choose the wrong order."], "caution": "The crystal's structure or ground state is in some doubt; see the notes after the results.", "values": {"filled_shells": {"Ba 5p": {"electrons_per_atom": 5.9, "centre_eV": -11.95, "lower_mark_eV": -12.1, "upper_mark_eV": -11.8}, "Pt 5d": {"electrons_per_atom": 7.3, "centre_eV": -4.51, "lower_mark_eV": -7.5, "upper_mark_eV": -0.8}, "Rh 4d": {"electrons_per_atom": 6.7, "centre_eV": -3.71, "lower_mark_eV": -7.1, "upper_mark_eV": -0.5}, "O 2p": {"electrons_per_atom": 4.9, "centre_eV": -3.32, "lower_mark_eV": -6.9, "upper_mark_eV": -0.8}}, "states_at_the_fermi_level_per_eV_per_atom": 0.26, "mean_states_per_eV_per_atom_in_ranges_from_the_fermi_level": {"−1.5 to 0 eV": 0.77, "−0.3 to 0 eV": 0.35, "0 to 0.3 eV": 0.28, "0 to 1.5 eV": 0.18}, "shares_at_the_fermi_level_percent": {"O 2p": 66, "Pt 5d": 24, "Rh 4d": 6, "Ba 5d": 2, "the rest": 2}, "states_at_the_fermi_level_per_eV_per_atom_of_its_element": {"Ba 5d": 0.04, "Pt 5d": 0.38, "Rh 4d": 0.28, "O 2p": 0.26}}, "structure": {"cell": {"a": 7.032, "c": 17.333}, "sites": [["Ba", "6c", 0, 0, 0.3707], ["Pt", "9d", 0.5, 0, 0.5], ["Rh", "3a", 0, 0, 0], ["O", "18h", 0.1391, 0.8609, 0.1967], ["O", "18h", 0.1379, 0.8621, 0.9445]], "relaxed_in": "r²SCAN", "starting_structure": "a calculated one from the Alexandria database"}, "ground_state": {"method": "r²SCAN", "program": "our DFT code", "energy_above_hull_meV_per_atom": 65, "magnetic_order": "ferromagnetic"}, "notes_on_the_results": {"notes": ["Within 1.5 eV of the Fermi level the density of states, per eV and atom and averaged over about 0.1 eV, is highest (1.02) at −0.80 eV. It stays above half of that from −2.93 to −0.23 eV, which reaches beyond those 1.5 eV. Within 1.5 eV of the Fermi level it is lowest (0.000) at the upper end of that range.", "The remaining notes are on the crystal's structure and ground state.", "The Rh ions lie on a symmetry axis and, by a rough count from the net moment, may have their d level partly filled, and no run started from a Jahn–Teller distortion that alternates from ion to ion. So r²SCAN could have missed a gap that needs such a distortion, or an order of the orbitals or charges.", "Spin–orbit coupling takes the ground state's density of states at the Fermi level from 0.26 to 0.44 per eV per atom."]}, "run_times": {"this_property": ["Our DFT code, r²SCAN single point with density of states, 2 runs (18 atoms, 6×6×6 k-mesh, 12×12×12 k-mesh for the density of states, spin-polarised): 64 to 81 s each on 16 vCPUs (AMD EPYC).", "Of these, the runs added for the analysis of the shells (methods run: r²SCAN) used 17 vCPU-minutes.", "Of these, the runs added for the analysis of the Fermi level (methods run: r²SCAN) used 22 vCPU-minutes.", "A calculation may also rest on runs that weren't added for it."]}}